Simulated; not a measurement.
{"formula": "Sc2WO6", "space_group": "P4_2/mnm", "property": "electronic permittivity and Born charges", "method": {"name": "HSE06 perturbation theory, with the ions held, on the structure from r²SCAN", "program": "dft", "known_error": "In our tests of HSE06 on 19 crystals without moments, the electronic permittivity was typically 2% from the measured one, and at worst 35% too low."}, "notes": ["The indices and the reflectance, at normal incidence, hold well below the gap and above the vibrations, and the polarisability is by Clausius and Mossotti's relation. A single permittivity is a mean over directions, and the single index and the reflectance follow from the mean electronic permittivity. The principal indices are listed lowest first, and the birefringence is their spread.", "Tensors have x along a and y in the plane of a and b, and a Born tensor is that of the atom at its site's listed position, with a row for each direction of the field. An element's sites are numbered in the structure's order.", "The structure's stability wasn't tested in HSE06.", "The values leave out spin–orbit coupling.", "The remaining notes are on the crystal's structure and ground state.", "The gap in r²SCAN is typically 20 to 30% too narrow, by our tests.", "With spin–orbit coupling a gap in r²SCAN is usually too narrow, so it needn't be nearer the real one than the gap without."], "structure": {"cell": {"a": 4.754, "c": 9.333}, "sites": [["Sc", "4e", 0, 0, 0.3336], ["W", "2a", 0, 0, 0], ["O", "4f", 0.2875, 0.2875, 0], ["O", "8j", 0.3101, 0.3101, 0.347]], "relaxed_in": "r²SCAN", "starting_structure": "a calculated one from the Alexandria database"}, "values": {"electronic_permittivity": 4.58, "refractive_index": 2.14, "principal_refractive_indices": [2.11, 2.11, 2.199], "birefringence": 0.089, "reflectance_below_the_gap": 0.132, "electronic_polarisability_Å3_per_formula_unit": 13.7, "electronic_permittivity_tensor": [[4.45, 0, 0], [0, 4.45, 0], [0, 0, 4.84]], "born_charges_e": [{"site": "Sc", "mean": 4.37, "tensor": [[4.2, 0.5, 0], [0.5, 4.2, 0], [0, 0, 4.72]]}, {"site": "W", "mean": 7.94, "tensor": [[7.62, 0.83, 0], [0.83, 7.62, 0], [0, 0, 8.57]]}, {"site": "O1", "mean": -2.84, "tensor": [[-3.17, -1.88, 0], [-1.88, -3.17, 0], [0, 0, -2.18]]}, {"site": "O2", "mean": -2.75, "tensor": [[-2.42, -1.13, -0.74], [-1.13, -2.42, -0.74], [-0.62, -0.62, -3.41]]}]}, "ground_state": {"method": "r²SCAN", "program": "dft", "energy_above_hull_meV_per_atom": 9, "magnetic_order": "none"}, "notes_on_the_results": {"notes": ["The remaining notes are on the crystal's structure and ground state.", "The crystal lies 9 meV per atom above another structure of this formula, one built by analogy with a form of Sc₂TeO₆, in space group P321."]}, "run_times": {"this_property": ["HSE06 single point (18 atoms, 18 k-points): 30 s on 16 vCPUs (AMD EPYC).", "HSE06 DFPT permittivity and Born charges with their ground state (18 atoms, 18 k-points): 2.5 min on 16 vCPUs (Intel Xeon).", "Together these used 48 vCPU-minutes."]}}